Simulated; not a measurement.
{"formula": "C11H8N2", "space_group": "Cc", "property": "band gap", "method": {"name": "HSE06, without phonons or spin–orbit coupling, but for the values that name the coupling", "program": "dft", "known_error": ""}, "notes": ["Coordinates of k are in the reciprocal axes of the conventional cell."], "structure": {"cell": {"a": 18.427, "b": 3.786, "c": 11.984, "beta": 111.15}, "sites": [["C", "4a", 0, 0.0675, 0], ["C", "4a", 0.0351, 0.075, 0.127], ["C", "4a", 0.107, 0.3128, 0.9797], ["C", "4a", 0.1096, 0.2113, 0.1802], ["C", "4a", 0.1457, 0.3305, 0.1036], ["C", "4a", 0.2929, 0.0809, 0.9814], ["C", "4a", 0.2982, 0.1676, 0.8708], ["C", "4a", 0.3524, 0.1586, 0.0887], ["C", "4a", 0.3641, 0.3314, 0.8655], ["C", "4a", 0.4185, 0.3245, 0.0833], ["C", "4a", 0.4249, 0.409, 0.972], ["H", "4a", 0.1357, 0.4048, 0.9203], ["H", "4a", 0.1386, 0.2209, 0.2766], ["H", "4a", 0.2042, 0.4368, 0.1389], ["H", "4a", 0.2416, 0.054, 0.4836], ["H", "4a", 0.2506, 0.1014, 0.7889], ["H", "4a", 0.3479, 0.0889, 0.1736], ["H", "4a", 0.3687, 0.398, 0.7804], ["H", "4a", 0.4984, 0.3832, 0.266], ["N", "4a", 0.0352, 0.1845, 0.9273], ["N", "4a", 0.485, 0.4302, 0.1753]], "relaxed_in": "r²SCAN+rVV10", "starting_structure": "a measured one from the Crystallography Open Database"}, "values": {"band_gap_eV": 3.44, "gap_type": "indirect", "valence_top_at": "Γ", "conduction_bottom_at": "zone-boundary point k = (0.5, 0.5, 0)", "least_direct_gap_eV": 3.66, "least_direct_gap_at": "zone-boundary point k = (1, 0, 0)", "band_gap_with_spin_orbit_eV": 3.44}, "ground_state": {"method": "r²SCAN+rVV10", "program": "dft", "energy_above_hull_meV_per_atom": 171, "band_gap_eV": 2.75, "magnetic_order": "none"}, "notes_on_the_results": {"notes": ["Spin–orbit coupling doesn't change the gap in r²SCAN on this structure, and so is taken not to change HSE06's."]}, "run_times": {"this_property": ["HSE06 single point with band energies (42 atoms, 36 k-points, bands at 3 k-points): 30 s on 16 vCPUs (Intel Xeon).", "r²SCAN single point, 2 runs (42 atoms): 17 s (36 k-points) and 27 s (120 k-points) on 16 vCPUs (Intel Xeon).", "r²SCAN single point with band energies, 2 runs (42 atoms, 36 k-points): 16 s (bands at 25 k-points) and 25 s (bands at 63 k-points) on 16 vCPUs (Intel Xeon).", "r²SCAN+SOC single point with band energies (42 atoms, 36 k-points, with a search for the band edges over many further k-points): 2.1 min on 16 vCPUs (Intel Xeon).", "Together these used 64 vCPU-minutes.", "Of these, the runs added for a study of the band edges with spin–orbit coupling (methods run: r²SCAN, r²SCAN+SOC) used 56 vCPU-minutes.", "A calculation may also rest on runs that weren't added for it."]}}